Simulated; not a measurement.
{"formula": "YCo3P2", "space_group": "Pmmn", "property": "magnetic moments under pressure", "method": {"name": "r²SCAN, from cells of slightly less and more volume with the shape and atoms relaxed, at 0 K", "program": "dft", "known_error": "In our tests of r²SCAN on three strongly magnetic metals, the net moment's fall with pressure was within 12% of the measured one in two of them, but three times too small in YFe₂, and in 29 crystals whose d ln m/d ln V was 1 or more, another meta-GGA found no magnetic order in half, and typically differed by a factor of two in the rest."}, "notes": ["The remaining notes are on the crystal's structure and ground state.", "r²SCAN puts the magnetic metals Cr, Fe and Co too low in energy beside many of their compounds, so one that has been made can seem unstable, most of all where that element is among its competing phases.", "r²SCAN can give a metal moments that are too large, or that the real one lacks, and can choose the wrong order."], "caution": "Some of these results are doubtful; see the notes after them.", "values": {"log_moment_slope_with_log_volume": null, "hydrostatic_bulk_modulus_GPa": 181}, "structure": {"origin_choice": 2, "cell": {"a": 3.689, "b": 10.424, "c": 12.118}, "sites": [["Y", "2a", 0.25, 0.25, 0.0211], ["Y", "4e", 0.25, 0.0672, 0.294], ["Co", "2a", 0.25, 0.25, 0.4868], ["Co", "2b", 0.25, 0.75, 0.3454], ["Co", "2b", 0.25, 0.75, 0.7968], ["Co", "4e", 0.25, 0.1305, 0.7895], ["Co", "4e", 0.25, 0.5467, 0.0694], ["Co", "4e", 0.25, 0.5834, 0.505], ["P", "2b", 0.25, 0.75, 0.1576], ["P", "2b", 0.25, 0.75, 0.618], ["P", "4e", 0.25, 0.0965, 0.6059], ["P", "4e", 0.25, 0.56, 0.8848]], "relaxed_in": "r²SCAN", "starting_structure": "a calculated one from the Materials Project"}, "ground_state": {"method": "r²SCAN", "program": "dft", "energy_above_hull_meV_per_atom": 8, "magnetic_order": "ferrimagnetic"}, "notes_on_the_results": {"notes": ["With 2% less and more volume (steps of 0.02 in ln V), and the shape and atoms relaxed, in the same magnetic order, the pressure changes by +3.85 and −3.40 GPa, which is a bulk modulus of 181 GPa. Each 1% of volume changes a by 0.39%, b by 0.29% and c by 0.32%.", "The integral of the spin density's size, which is 0.29 μB per atom, changes by −5.74% when squeezed and by +10.45% when stretched. Those make no single slope, as where the spin state changes. The squeezed side alone gives a d ln m/d ln V of 2.87 and the stretched side 5.23, and neither counts as a result."]}, "run_times": {"this_property": ["r²SCAN relaxation in a fixed cell, 8 runs (36 atoms, 216 k-points, spin-polarised): from 1.8 min (2 steps) to 5.1 min (4 steps) on 16 vCPUs, summing to 24 min."]}}